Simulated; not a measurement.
{"formula": "C4N4S3", "space_group": "Pbcn", "property": "effective masses", "method": {"name": "r²SCAN+rVV10 without spin–orbit coupling or phonons, as the bare bands' conductivity masses, averaged over each edge's carriers at 300 K", "program": "The DFT code and BoltzTraP2 26.3.1"}, "notes": ["A carrier's mass is the harmonic mean over directions.", "The distance to the next band is the least at one k-point, among the states within 0.1 eV of the edge.", "Values are capped at 50 mₑ. A heavier mass is only rough, and the interpolation's noise can make it far too light.", "Coordinates of k are in the reciprocal axes of the conventional cell.", "The remaining notes are on the crystal's structure and ground state.", "In a crystal of molecules, the gap in r²SCAN+rVV10 was typically 35 to 45% narrower than by G₀W₀ in our tests."], "structure": {"cell": {"a": 3.774, "b": 16.702, "c": 10.761}, "sites": [["C", "8d", 0.0888, 0.086, 0.193], ["C", "8d", 0.1835, 0.0105, 0.1425], ["N", "8d", 0.164, 0.2482, 0.1389], ["N", "8d", 0.231, 0.4493, 0.1017], ["S", "4c", 0, 0.2959, 0.25], ["S", "8d", 0.2355, 0.1593, 0.0935]], "relaxed_in": "r²SCAN+rVV10", "starting_structure": "a measured one from the Crystallography Open Database"}, "values": {"electron_mass_mₑ": 8.3, "electron_masses_by_direction_mₑ": {"along c": 5.4, "along b": 7.7, "along a": 22}, "electron_density_of_states_mass_mₑ": 9.6, "effective_density_of_conduction_states_at_300_K_per_cm3": 7.5e+20, "conduction_bottom_at": "near k = (0, 0, 0.33)", "distance_to_the_next_conduction_band_eV": 0.0, "hole_mass_mₑ": 4.6, "hole_masses_by_direction_mₑ": {"along c": 2.7, "along a": 3.6, "along b": "over 50"}, "hole_density_of_states_mass_mₑ": 8.8, "effective_density_of_valence_states_at_300_K_per_cm3": 6.5e+20, "valence_top_at": "near k = (0.21, 0.42, 0.17)", "distance_to_the_next_valence_band_eV": 0.0}, "ground_state": {"method": "r²SCAN+rVV10", "program": "dft", "energy_above_hull_meV_per_atom": 564, "magnetic_order": "none"}, "notes_on_the_results": {"notes": ["Holes, whose edge lies at a point near k = (0.21, 0.42, 0.17): 2.68 mₑ along c, 3.57 along a and 490 along b, with a harmonic mean of 4.58. Their density-of-states mass, with all bands and valleys, is 8.77 mₑ. At the edge's own wavevector, the next band lies 0.05 eV lower. Among the states within 0.1 eV of the edge, that vertical distance falls to zero.", "The remaining notes are on the crystal's structure and ground state.", "Its volume ends 5% smaller than in the measured structure from which it began. The calculation leaves out thermal and zero-point expansion."], "on_the_method": {"known_error": "We have no test on crystals of molecules or on bands as narrow as its electrons' and holes', whose masses depend strongly on the functional, and whose real carriers often hop as small polarons."}}, "run_times": {"this_property": ["r²SCAN+rVV10 single point with band energies, 7 runs (44 atoms, 16 k-points): from 6 s (bands at 2 k-points) to 73 s (bands at 247 k-points) on 16 vCPUs, summing to 4.4 min.", "BoltzTraP2, band interpolation and Boltzmann transport (44 atoms, 16 bands, 458 irreducible k-points): 15 s on 4 vCPUs (AMD EPYC).", "Together these used 72 vCPU-minutes."]}}